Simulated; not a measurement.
{"formula": "SrNH", "space_group": "Pnma", "property": "point defect", "of": {"defect": "P on N's site"}, "method": {"name": "HSE06 supercell at one k-point, with the atoms held where r²SCAN left them after a search in PBEsol, and corrected for its size", "program": "VASP 6.6.1, with our DFT code for the band gap and the permittivities, and pydefect 0.10.1 for the correction"}, "notes": ["Charges from +4 to −2 were calculated, in a supercell of 72 atoms whose images lie 10.2 Å apart. There, at one mean-value k-point, away from Γ, VASP relaxed 27 defect structures with PBEsol, and then, with r²SCAN, the best at each charge that the defect held. A relaxation stops, often at its first step in the second functional, once it is predicted to gain under 4 meV more in the first or 8 meV in the second, and that gain is counted. One that runs out of steps may have up to 50 meV left. The size correction (after Kumagai and Oba) uses a static permittivity of 18 to 45 by axis.", "No charge more positive than +4 was calculated, though it may reach one, so a level may be missing. An electron that might trap itself beside it wasn't sought. Only the nearest neighbours are listed, so longer bonds may be left out.", "The remaining notes are on the crystal's structure and ground state.", "The gap in r²SCAN is typically 20 to 30% too narrow, by our tests."], "caution": "Some of these results are doubtful; see the notes after them.", "structure": {"cell": {"a": 7.535, "b": 3.945, "c": 5.6}, "sites": [["Sr", "4c", 0.1472, 0.25, 0.1918], ["N", "4c", 0.1156, 0.25, 0.7371], ["H", "4c", 0.018, 0.25, 0.6084]], "relaxed_in": "r²SCAN", "starting_structure": "a calculated one from the Materials Project"}, "values": {"host_band_gap_eV": 3.17, "stable_charges": [4, 2, 0, -2], "further_charges_may_be_stable": true, "transition_levels": [{"charges": "+4/+2", "above_valence_band_eV": 0.92, "below_conduction_band_eV": 2.25}, {"charges": "+2/0", "above_valence_band_eV": 0.95, "below_conduction_band_eV": 2.22}, {"charges": "0/-2", "above_valence_band_eV": 2.85, "below_conduction_band_eV": 0.33}]}, "ground_state": {"method": "r²SCAN", "program": "our DFT code", "energy_above_hull_meV_per_atom": 0, "magnetic_order": "none"}, "notes_on_the_results": {"notes": ["VASP then ran HSE06 on eight of the defect's structures and on the perfect cell, with the atoms held. Those are the states that were stable in r²SCAN or might become so, and the hybrid hasn't tested any other charge. The valence-band top is the perfect cell's highest level, moved by r²SCAN's step from its k-point to the true top, and the gap of 3.2 eV is HSE06's by our DFT code.", "As the Fermi level rises through the gap, the defect's charge goes from +4 to +2, then 0, then −2. (+4/+2) lies 0.92 eV above the valence-band top and 2.25 eV below the conduction-band bottom. It takes more than one electron at once (negative U), and there the charge +3 lies 0.63 eV higher. (+2/0) lies 0.95 eV above the valence-band top and 2.22 eV below the conduction-band bottom. It takes more than one electron at once (negative U), and there the charge +1 lies 0.35 eV higher. (0/−2) lies 2.85 eV above the valence-band top and 0.33 eV below the conduction-band bottom. It takes more than one electron at once (negative U), and there the charge −1 lies 0.47 eV higher.", "Counting from the valence-band top, the study from r²SCAN's energies, in the same gap, has (+4/0) at 0.86 eV; (0/−2) at 2.79 eV.", "At a charge of 0, it has 2 H at 2.41 to 2.59 Å and 6 Sr at 2.88 to 2.98 Å, where N had 1 H at 1.03 Å and 6 Sr at 2.56 to 3.06 Å, and lies 0.3 Å off the site, and one H atom has moved 1.9 Å away from the defect's site. At a charge of −2, it has 4 H at 2.63 to 2.86 Å and 6 Sr at 2.79 to 3.06 Å, where N had 1 H at 1.03 Å and 6 Sr at 2.56 to 3.06 Å, and lies 0.4 Å off the site, and 4 H atoms have moved 1.0 to 1.2 Å off their sites. At a charge of +2, it has 1 N at 1.84 Å, where N had 1 H at 1.03 Å (of which 1 H is now 2.34 Å away), and lies 0.6 Å off the site, and 2 H atoms have moved 1.9 to 2.0 Å off their sites. At a charge of +4, it has 2 N at 1.74 to 1.79 Å, where N had 1 H at 1.03 Å (of which 1 H is now 2.24 Å away), and lies 1.2 Å off the site, and 2 H atoms have moved 1.9 to 2.0 Å off their sites.", "HSE06 often makes so wide a gap too narrow, by a few tenths of an eV or, in the widest, by over 2 eV, so levels may lie further from one edge or both than is given, and one just inside the true gap may be missed.", "The remaining notes are on the crystal's structure and ground state.", "Learned potentials relaxed some other structures of this formula and put them higher, and DFT didn't calculate them, so one may still be lower."], "on_the_method": {"known_error": "This sort of defect wasn't checked systematically, but donors' levels deeper than 0.1 eV were 0.3 eV from measured ones on average, and anion vacancies' 0.5 eV."}}, "run_times": {"this_property": ["Our DFT code, r²SCAN single point (12 atoms, 48 k-points): 6 s on 4 vCPUs (Intel Xeon).", "Our DFT code, HSE06 single point with band energies (12 atoms, 64 k-points, bands at 1 k-point): 32 s on 16 vCPUs (AMD EPYC).", "Our DFT code, r²SCAN single point with band energies (12 atoms, 108 k-points, bands at 4 k-points): 8 s on 4 vCPUs (Intel Xeon).", "Our DFT code, r²SCAN DFPT Γ-point phonons, permittivity and Born charges with their ground state (12 atoms, 96 k-points, further k-points of its own for the field's response): 24 s on 16 vCPUs (AMD EPYC).", "pydefect, finite-size charge corrections, 47 runs: 2 to 5 s each on 4 vCPUs, summing to 2.1 min.", "Its runs, timed or not, include those on the perfect crystal, and the semilocal search for the defect's structures."]}}